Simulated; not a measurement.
{"reaction": "Sn(tBu)(NMe2)3 + NH3 → Sn(NH2)(NMe2)3 + isobutane", "what": "Exchange of tBu in (tert-butyl)tris(dimethylamido)tin with NH3, in the gas", "ligands": {"tBu": "tert-butyl", "NMe2": "dimethylamido", "NH2": "amido"}, "about": "Each species is calculated as one uncharged molecule in vacuum, in its lowest form found, whatever its form in a real solid, liquid or vapour. Molecules are chosen to fill series, and some have never been made.", "series": ["Exchange of X in Sn(NMe2)3X with NH3, in the gas", "Exchange of tBu in Sn(tBu)(NMe2)3 with a co-reactant, in the gas"], "method": {"program": "The DFT code, in Gaussian basis sets, with all electrons and scalar relativity (X2C).", "structures": "Shapes, conformers and spins were searched with the learned potential OrbMol-v2. The lowest few of each spin were then relaxed in PBE0-D3(BJ), which also gave the harmonic vibrations. That used x2c-TZVPPall on C and H, and the energies' basis on other atoms.", "energies": "Single points on those structures, each with a search for lower electronic states, in x2c-TZVPPall (quadruple zeta from K on) with added diffuse functions, and with no counterpoise correction. Open shells are unrestricted, and so is a singlet where that lowers it. Each species has the spin that is lowest in ωB97M-V, which is the main method. ωB97M(2) is a double hybrid.", "CCSD(T)": "On restricted Hartree–Fock orbitals, in x2c-TZVPPall, plus MP2's change on going to x2c-QZVPPall with added diffuse functions. Hf to Hg instead have cc-pwCVTZ-PP and cc-pwCVQZ-PP, with core potentials. The valence is correlated, with any shells just under it, and the rest is frozen. It isn't extrapolated to a complete basis.", "thermal_terms": "An ideal gas at 1 bar, of rigid rotors with PBE0-D3(BJ)'s unscaled harmonic vibrations. The entropy of modes under about 100 cm⁻¹ is damped by Grimme's formula. Only one conformer counts, so entropies and free energies of floppy molecules are rough. All the methods share these terms, and the spin–orbit shift.", "charges_and_bond_orders": "Intrinsic charges and spin populations come from the DFT code's own form of intrinsic atomic orbitals, and bond orders are Wiberg–Mayer indices in similar orbitals.", "spin_orbit_coupling": "Its shift is that of self-consistent two-component PBE0, in a triple-zeta basis with spin–orbit core potentials on heavy atoms. A light degenerate radical has its first-order lowering instead, and a free F, Cl or Br atom has its hydride's shift plus that lowering (an atom's from the DFT code's built-in PBE atom)."}, "check_against_measurements": "This reaction counts as unchecked, as the check had too few cases like it. On 30 measured exchange enthalpies (nearly all the mean, per ligand, of replacing all of a centre's halides, methyls or hydrides with HF or water), ωB97M-V is off by a mean of 5 kJ/mol (11%), and passes the marks that were set beforehand.", "check_of_the_search": "Of 139 random reactions that were searched again, with 2.5 times the effort and other random starts, 0 of 263 species and 2 of 32 saddles came out over 4 kJ/mol lower. The largest fall in a barrier was 41 kJ/mol (13%). The reaction enthalpies moved by a mean of 0.1 kJ/mol (0.04%). That leaves out 1 whose repeat hadn't ended.", "products_less_reactants": {"enthalpy_at_298_K_kJ_per_mol": {"ωB97M-V": -25.3, "PBE0-D3(BJ)": -23.1, "r²SCAN-D4": -29.6, "ωB97M(2)": -27.1, "CCSD(T)": -24.5}, "agreement": "The 5 values agree on its sign. They span 6 kJ/mol, or 26% of ωB97M-V's.", "its_parts_kJ_per_mol": {"ωB97M-V electronic energy": -26.6, "spin–orbit shift": 0.2, "PBE0-D3(BJ) zero-point energy": 4.9, "heating to 298 K": -3.7}, "PBE0-D3(BJ)_entropy_at_298_K_J_per_mol_K": 27, "ωB97M-V_Gibbs_energy_at_1_bar_kJ_per_mol": {"298 K": -34, "500 K": -40, "700 K": -47}, "D3(BJ)_dispersion's_part_of_PBE0's_value_kJ_per_mol": 19.1}, "barrier": {"path": "One step, in the reactant's spin, in which one molecule of the co-reactant binds to the centre, and passes a hydrogen to the leaving ligand's donor atom. No other mechanism was searched, and one may be faster. Any complex of the two reactants isn't calculated here. Where a Lewis acid meets a base such as NH3 or H2O, the barrier from their complex can be higher by 100 kJ/mol or more.", "search": "It's the lowest found in 40 tries with the learned potential OrbMol-v2, refined in PBE0-D3(BJ). Only the potential's own saddle, which lies close by, was followed downhill to both sides.", "check_against_measurements": "This kind of step is unchecked, as the check had no such case. A check on 9 measured activation energies (of β-hydride elimination from alkyls of B, Al and Ga, and of the decay of SiH4, Si2H6 and GeH4) missed its marks, as only 5 gave a saddle in PBE0. With ωB97M-V added for such saddles, 9 of the same cases give one, and ωB97M-V is off by a mean of 10 kJ/mol (6.3%), and most on Si2H6, whose saddle lies under its products. Its changes between like molecules are 83% off, and too few are clear for a verdict.", "from_the_separate_reactants_to_the_saddle_without_tunnelling": {"enthalpy_at_298_K_kJ_per_mol": {"ωB97M-V": 191.2, "PBE0-D3(BJ)": 177.8, "r²SCAN-D4": 165.2, "ωB97M(2)": 194.1, "CCSD(T)": 194.7}, "agreement": "The 5 values agree on its sign. They span 29 kJ/mol, or 15% of ωB97M-V's.", "its_parts_kJ_per_mol": {"ωB97M-V electronic energy": 201.1, "spin–orbit shift": 0.2, "PBE0-D3(BJ) zero-point energy": -5.0, "heating to 298 K": -5.1}, "PBE0-D3(BJ)_entropy_at_298_K_J_per_mol_K": -156, "ωB97M-V_Gibbs_energy_at_1_bar_kJ_per_mol": {"298 K": 238, "500 K": 269, "700 K": 299}, "D3(BJ)_dispersion's_part_of_PBE0's_value_kJ_per_mol": -15.6}, "saddle_in_PBE0-D3(BJ)": {"imaginary_wavenumber_cm⁻¹": 1378, "breaking": [{"bond": "N–H", "length_Å": 1.208, "order": 0.5}, {"bond": "Sn–C", "length_Å": 2.836, "order": 0.22}], "forming": [{"bond": "C–H", "length_Å": 1.527, "order": 0.31}, {"bond": "Sn–N", "length_Å": 2.192, "order": 0.5}], "moving_hydrogen's_intrinsic_charge_e": 0.26, "centre's_intrinsic_charge_e": 1.46, "atoms_Å": "Sn 0.000 0.000 0.000; C -2.536 -0.771 2.238; C -2.121 -1.582 1.022; C -3.382 -2.153 0.363; C -1.266 -2.762 1.449; H -3.148 0.096 1.966; H -3.137 -1.377 2.933; H -1.672 -0.403 2.795; H -3.147 -2.736 -0.533; H -3.903 -2.827 1.059; H -4.095 -1.374 0.073; H -1.840 -3.415 2.126; H -0.367 -2.465 1.985; H -0.950 -3.378 0.605; C 0.170 -2.388 -1.790; N 0.918 -1.602 -0.842; C 2.274 -1.357 -1.277; H 0.128 -1.940 -2.799; H -0.853 -2.539 -1.443; H 0.624 -3.381 -1.903; H 2.822 -0.777 -0.531; H 2.342 -0.816 -2.235; H 2.803 -2.310 -1.403; C 0.343 1.574 2.540; N 0.711 0.365 1.852; C 1.251 -0.647 2.717; H 0.000 2.331 1.832; H 1.213 1.990 3.067; H -0.447 1.421 3.290; H 2.132 -0.252 3.242; H 1.573 -1.517 2.143; H 0.542 -0.990 3.487; C 0.400 2.169 -2.122; N 0.726 1.746 -0.789; C 2.010 2.252 -0.376; H -0.583 1.806 -2.427; H 1.129 1.822 -2.874; H 0.373 3.266 -2.190; H 2.002 3.351 -0.333; H 2.270 1.879 0.615; H 2.819 1.966 -1.068; N -1.943 0.257 -0.981; H -2.112 -0.607 -0.154; H -2.422 1.141 -0.847; H -2.024 -0.020 -1.953"}}, "rates": {"method": "Transition-state theory for this one path, with no tunnelling or recrossing, for a free precursor molecule in 100 Pa of the co-reactant. It's capped where the step or its reverse would outrun the collisions of hard spheres 5 Å across. Where the two bind by over about 90 kJ/mol, most of the precursor can be held as their complex, and reacts more slowly than this. It's the forward rate alone, in the high-pressure limit, so a small molecule at a reactor's pressure can be far slower, and a surface far faster. The rates aren't checked against measurements, and an error of 10 kJ/mol changes one 8-fold at 300 °C. The methods share their entropies, whose error can be tenfold too, and isn't in the spread.", "200 °C": {"log10_of_the_rate_per_s": {"ωB97M-V": -19.3, "PBE0-D3(BJ)": -17.8, "r²SCAN-D4": -16.4, "ωB97M(2)": -19.6, "CCSD(T)": -19.6}, "spread_across_methods_in_powers_of_ten": 3.3, "in_ωB97M-V": {"set_by": "the saddle", "ΔH_kJ_per_mol": 192, "log10_of_the_prefactor_of_exp(−ΔH/RT)_per_s": 1.9}}, "300 °C": {"log10_of_the_rate_per_s": {"ωB97M-V": -15.5, "PBE0-D3(BJ)": -14.2, "r²SCAN-D4": -13.1, "ωB97M(2)": -15.7, "CCSD(T)": -15.8}, "spread_across_methods_in_powers_of_ten": 2.7, "in_ωB97M-V": {"set_by": "the saddle", "ΔH_kJ_per_mol": 193, "log10_of_the_prefactor_of_exp(−ΔH/RT)_per_s": 2.1}}, "400 °C": {"log10_of_the_rate_per_s": {"ωB97M-V": -12.8, "PBE0-D3(BJ)": -11.7, "r²SCAN-D4": -10.8, "ωB97M(2)": -13.0, "CCSD(T)": -13.0}, "spread_across_methods_in_powers_of_ten": 2.3, "in_ωB97M-V": {"set_by": "the saddle", "ΔH_kJ_per_mol": 194, "log10_of_the_prefactor_of_exp(−ΔH/RT)_per_s": 2.3}}}, "species": [{"species": "Sn(tBu)(NMe2)3", "name": "(tert-butyl)tris(dimethylamido)tin", "formula": "C10H27N3Sn", "spin": "singlet", "starts_relaxed": {"by the learned potential": 32, "by DFT, until clearly higher": 2}, "in_PBE0-D3(BJ)": {"bonds_to_the_centre": [{"ligand": "tBu", "count": 1, "distances_Å": {"Sn–C": 2.178}, "bond_order": 0.78, "relaxed_force_constant_N_per_m": 182, "ligand's_intrinsic_charge_e": -0.2}, {"ligand": "NMe2", "count": 2, "distances_Å": {"Sn–N": 2.035}, "bond_order": 0.77, "relaxed_force_constant_N_per_m": 243, "ligand's_intrinsic_charge_e": -0.38}, {"ligand": "NMe2", "count": 1, "distances_Å": {"Sn–N": 2.024}, "bond_order": 0.79, "relaxed_force_constant_N_per_m": 266, "ligand's_intrinsic_charge_e": -0.39}], "angles_degrees": {"C–Sn–N": [113, 114], "N–Sn–N": [100, 116]}, "centre's_charge_e": {"intrinsic": 1.35, "Bader": 1.98}, "dipole_moment_D": 1.41, "highest_filled_level_eV": -5.6, "orbital_gap_eV": 5.29, "zero_point_energy_kJ_per_mol": 959.7, "entropy_at_298_K_J_per_mol_K": 632, "strongest_harmonic_infrared_bands_[cm⁻¹,km/mol]": [[989, 299], [2941, 470], [2954, 244], [3000, 269], [3011, 161]], "atoms_Å": "Sn 0.000 0.000 0.000; C -2.534 0.317 1.558; C -1.971 -0.716 0.589; C -2.930 -0.913 -0.576; C -1.752 -2.038 1.314; H -2.691 1.288 1.083; H -3.503 -0.026 1.942; H -1.877 0.470 2.418; H -2.570 -1.653 -1.293; H -3.895 -1.272 -0.195; H -3.123 0.013 -1.121; H -2.710 -2.415 1.694; H -1.080 -1.928 2.169; H -1.333 -2.805 0.658; C 0.398 -2.195 -2.071; N 1.044 -1.366 -1.088; C 2.398 -1.033 -1.457; H 0.301 -1.717 -3.060; H -0.603 -2.484 -1.743; H 0.967 -3.123 -2.220; H 2.864 -0.418 -0.684; H 2.468 -0.487 -2.412; H 3.001 -1.945 -1.562; C 1.147 1.386 2.424; N 1.281 0.255 1.546; C 1.906 -0.880 2.170; H 0.654 2.214 1.910; H 2.133 1.740 2.757; H 0.567 1.159 3.335; H 2.929 -0.634 2.491; H 1.970 -1.715 1.471; H 1.368 -1.229 3.068; C -1.109 2.354 -1.578; N -0.040 1.900 -0.729; C 1.222 2.517 -1.057; H -2.063 1.918 -1.275; H -0.958 2.119 -2.645; H -1.217 3.445 -1.505; H 1.155 3.607 -0.940; H 2.007 2.160 -0.387; H 1.545 2.322 -2.092"}}, {"species": "NH3", "name": "ammonia", "formula": "H3N", "smiles": "N", "spin": "singlet"}, {"species": "Sn(NH2)(NMe2)3", "name": "amidotris(dimethylamido)tin", "formula": "C6H20N4Sn", "spin": "singlet", "starts_relaxed": {"by the learned potential": 32, "by DFT, until clearly higher": 2}, "in_PBE0-D3(BJ)": {"bonds_to_the_centre": [{"ligand": "NH2", "count": 1, "distances_Å": {"Sn–N": 2.03}, "bond_order": 0.82, "relaxed_force_constant_N_per_m": 256, "ligand's_intrinsic_charge_e": -0.38}, {"ligand": "NMe2", "count": 3, "distances_Å": {"Sn–N": 2.019}, "bond_order": 0.78, "relaxed_force_constant_N_per_m": 261, "ligand's_intrinsic_charge_e": -0.37}], "angles_degrees": {"N–Sn–N": [103, 104, 121, 122]}, "centre's_charge_e": {"intrinsic": 1.5, "Bader": 2.17}, "dipole_moment_D": 0.59, "highest_filled_level_eV": -5.75, "orbital_gap_eV": 5.24, "zero_point_energy_kJ_per_mol": 709.8, "entropy_at_298_K_J_per_mol_K": 559, "strongest_harmonic_infrared_bands_[cm⁻¹,km/mol]": [[547, 167], [991, 314], [1234, 193], [2954, 673], [3007, 356]], "atoms_Å": "Sn 0.000 0.000 0.000; N -0.988 1.769 0.130; H -1.475 1.883 1.010; H -1.666 1.892 -0.610; C 1.823 1.211 2.052; N 1.190 -0.015 1.632; C 2.002 -1.178 1.890; H 2.812 1.363 1.591; H 1.972 1.211 3.140; H 1.204 2.074 1.802; H 2.169 -1.297 2.969; H 1.507 -2.083 1.531; H 2.994 -1.125 1.413; C -1.464 -2.236 1.366; N -0.950 -1.778 0.099; C -1.745 -2.219 -1.020; H -0.859 -1.854 2.190; H -1.442 -3.333 1.415; H -2.507 -1.927 1.542; H -1.347 -1.825 -1.956; H -2.800 -1.910 -0.945; H -1.735 -3.315 -1.088; C 1.290 1.240 -2.410; N 0.774 0.008 -1.865; C 1.501 -1.150 -2.323; H 2.360 1.389 -2.195; H 1.177 1.253 -3.502; H 0.748 2.099 -2.011; H 2.578 -1.100 -2.094; H 1.106 -2.061 -1.868; H 1.408 -1.256 -3.412"}}, {"species": "isobutane", "name": "isobutane", "formula": "C4H10", "smiles": "CC(C)C", "spin": "singlet"}], "run_times": ["search over shapes, conformers and spins, with the learned potential OrbMol-v2, 4 runs (4 to 41 atoms): 11 to 840 s each on 4 vCPUs (AMD EPYC).", "PBE0-D3(BJ) relaxations and vibrations, in the DFT code, 2 runs (31 to 41 atoms): 198 to 694 s each on 16 vCPUs (AMD EPYC).", "single points in four functionals, with PBE0's charges and bond orders, in the DFT code, 3 runs (31 to 45 atoms): 86 to 378 s each on 16 vCPUs (AMD EPYC).", "PBE0-D3(BJ) relaxations and vibrations, in the DFT code, 2 runs (4 to 14 atoms): 7 to 44 s each on 4 vCPUs (AMD EPYC).", "single points in four functionals, with PBE0's charges and bond orders, in the DFT code, 2 runs (4 to 14 atoms): 15 to 52 s each on 4 vCPUs (AMD EPYC).", "PBE0 single points without and with spin–orbit coupling, in the DFT code, 2 runs (41 to 45 atoms): 35 to 44 s each on 16 vCPUs (AMD EPYC).", "CCSD(T) in a triple-zeta basis, and MP2 in a quadruple-zeta one, in the DFT code, 3 runs (31 to 45 atoms): 59 to 198 s each on one H200.", "PBE0 single points without and with spin–orbit coupling, in the DFT code, 2 runs (4 to 14 atoms): 3 to 10 s each on 4 vCPUs (AMD EPYC).", "CCSD(T) in a triple-zeta basis, and MP2 in a quadruple-zeta one, in the DFT code (4 atoms): 3 s on 4 vCPUs (AMD EPYC).", "PBE0 single points without and with spin–orbit coupling, in the DFT code (31 atoms): 15 s on 8 vCPUs (AMD EPYC).", "CCSD(T) in a triple-zeta basis, and MP2 in a quadruple-zeta one, in the DFT code (14 atoms): 26 s on 16 vCPUs (AMD EPYC).", "search for the saddle point, with the learned potential OrbMol-v2 (45 atoms): 3,424 s on 4 vCPUs (AMD EPYC).", "PBE0-D3(BJ) saddle search and vibrations, in the DFT code (45 atoms): 618 s on 16 vCPUs (AMD EPYC)."]}